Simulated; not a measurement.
{"formula": "Eu11Zn6As12", "space_group": "C2/m", "property": "plasma frequency and Fermi velocity", "method": {"name": "r²SCAN+rVV10", "program": "The DFT code and BoltzTraP2 26.3.1", "known_error": "In our tests on 28 metals, its plasma frequencies missed the measured ones by 13% in the median and were mostly too high, most of all in the magnets Fe and FeSn, at 1.7 and 2.6 times the measured."}, "notes": ["BoltzTraP2 interpolated the bands from 2067 irreducible k-points. The sums over the Fermi surface are at 300 K, without spin–orbit coupling. The plasma frequency is Drude's, unscreened. All electrons are taken to have one mean free path λ, which isn't calculated. Correlations that make electrons heavier are left out.", "These are the figures of the magnetic order that is given, and can change much with that order.", "The remaining notes are on the crystal's structure and ground state.", "r²SCAN can make the volume of a compound of divalent Eu 5% too small."], "caution": "Some of these results are doubtful; see the notes after them.", "values": {"plasma_frequency_eV": 0.7, "rms_fermi_velocity_1e5_m_per_s": 1.57, "resistivity_times_mean_free_path_1e-16_ohm_m2": 179, "lowest_plasma_frequency_eV": 0.53, "highest_plasma_frequency_eV": 0.86, "resistivity_times_mean_free_path_along_best_axis_1e-16_ohm_m2": 129, "resistivity_times_mean_free_path_along_worst_axis_1e-16_ohm_m2": 277, "spin_polarisation_of_current_percent": 19}, "structure": {"cell": {"a": 29.989, "b": 4.27, "c": 11.521, "beta": 110.18}, "sites": [["Eu", "2a", 0, 0, 0], ["Eu", "4i", 0.0171, 0, 0.6761], ["Eu", "4i", 0.1133, 0, 0.5135], ["Eu", "4i", 0.1258, 0, 0.0205], ["Eu", "4i", 0.198, 0, 0.3475], ["Eu", "4i", 0.2814, 0, 0.1374], ["Zn", "4i", 0.2211, 0, 0.6657], ["Zn", "4i", 0.4004, 0, 0.2497], ["Zn", "4i", 0.4524, 0, 0.7575], ["As", "4i", 0.0864, 0, 0.2376], ["As", "4i", 0.1457, 0, 0.7857], ["As", "4i", 0.2938, 0, 0.8561], ["As", "4i", 0.3067, 0, 0.456], ["As", "4i", 0.4547, 0, 0.1203], ["As", "4i", 0.4565, 0, 0.491]], "relaxed_in": "r²SCAN+rVV10", "starting_structure": "a measured one from the Crystallography Open Database"}, "ground_state": {"method": "r²SCAN+rVV10", "program": "dft", "energy_above_hull_meV_per_atom": 0, "magnetic_order": "ferromagnetic"}, "notes_on_the_results": {"notes": ["The plasma frequency is 0.86 eV along b, 0.67 at 13° from a and 0.53 at 13° from the normal to the ab plane, with a root mean square of 0.70.", "The resistivity times λ is 129 × 10⁻¹⁶ Ω m² along b, 187 at 12° from a and 277 at 12° from the normal to the ab plane, with a harmonic mean of 179.", "The mean plasma frequency is 0.54 eV for the majority spin and 0.44 eV for the minority spin, which add in squares. In these sums the two spins have 0.15 and 0.03 states per eV and atom, with root-mean-square velocities of 1.33 and 2.43 × 10⁵ m/s. With one relaxation time, the current's spin polarisation is 19%, in favour of the majority spin.", "r²SCAN+rVV10 puts europium's filled 4f states too high, so the real crystal may be a semiconductor, with no Fermi surface.", "The remaining notes are on the crystal's structure and ground state.", "r²SCAN puts europium's filled 4f states too high, which often closes a gap, and then makes its magnetic order unreliable. In that functional the crystal's electrons nearly fill whole bands, so the real one may well be a semiconductor.", "r²SCAN+rVV10 can choose the wrong magnetic order in a metal."]}, "run_times": {"this_property": ["r²SCAN+rVV10 single point with band energies, 27 runs (29 atoms, 192 k-points, spin-polarised): from 2.1 min (bands at 43 k-points) to 6.5 min (bands at 137 k-points) on 16 vCPUs (AMD EPYC), summing to 90 min.", "BoltzTraP2, band interpolation and Boltzmann transport, 5 runs (29 atoms): from 7 s (78 bands, 43 irreducible k-points) to 50 s (79 bands, 2,067 irreducible k-points) on 4 vCPUs (AMD EPYC), summing to 87 s.", "Together these used 24 vCPU-hours."]}}